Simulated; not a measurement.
{"formula": "Nb2Co2Zn", "space_group": "P4/mbm", "property": "relaxed structure and formation energy", "method": {"name": "r²SCAN", "program": "dft", "known_error": "On magnetic metals in our tests, it missed measured formation enthalpies by 0.08 eV per atom and volumes by 2% on average. Its competing phases and elements may have used any of our builds. Put on one zero, their energies agreed within 0.13 meV per atom in nine of ten, but about one magnetic run in fifty ended in another state."}, "notes": ["A learned potential took the relaxation's first steps, and DFT finished it. No distortion of lower symmetry was looked for, except any that an order of spins or orbitals brings, so the crystal may be unstable against one.", "The hull is built from a list of measured and predicted phases of these elements, in the same method. Most of those were relaxed by a learned potential and then loosely by DFT, which in a few left the potential's cell as it was.", "In our tests the cohesive energies of 22 transition metals missed by 0.4 eV per atom on average, and a compound carries its elements' errors in proportion.", "The states at the Fermi level are averaged over about 0.1 eV.", "The formation energy is relative to bcc Nb, ferromagnetic fcc Co (lower in r²SCAN than its usual form) and hcp Zn.", "Our list of phases has no other structure of this formula, so none was compared.", "r²SCAN puts the magnetic metals Cr, Fe and Co too low in energy beside many of their compounds, so one that has been made can seem unstable, most of all where that element is among its competing phases. In our tests, the formation energies of CoSb, Co₂P, Zr₂Co, HfCo₂, FeGe, FeSi and Cr₃Si lay about 0.1 to 0.2 eV per atom above measured ones, but those of Pt's alloys with Cr or Fe (CrPt₃, FePt, FePt₃ and Fe₃Pt) lay about as far below.", "r²SCAN can give a metal moments that are too large, or that the real one lacks, and can choose the wrong order."], "values": {"formation_energy_eV_per_atom": -0.077, "energy_above_hull_meV_per_atom": 86, "cohesive_energy_eV_per_atom": 4.83, "band_gap_eV": 0.0, "states_at_fermi_level_per_eV_per_atom": 0.4, "unenhanced_sommerfeld_coefficient_mJ_per_K2_per_mol_of_atoms": 0.95, "density_g_per_cm3": 8.57, "volume_Å3_per_atom": 14.3, "magnetic_order": "antiferromagnetic", "kind_of_order_is_decided_in_this_method": true, "net_moment_μB_per_formula_unit": 0.0, "dimensions_of_bonding": 3, "is_polar": false, "nearest_neighbours_Å": {"Nb–Co": 2.46, "Co–Zn": 2.71}, "neighbours": {"Nb": "6 Co (2 at 2.46 and 4 at 2.57 Å), 4 Zn at 2.97 Å and 2 Nb at 3.01 Å", "Co": "6 Nb (2 at 2.46 and 4 at 2.57 Å), 1 Co at 2.51 Å and 2 Zn at 2.71 Å", "Zn": "4 Co at 2.71 Å, 8 Nb at 2.97 Å and 2 Zn at 3.01 Å"}, "lowest_mixture_of_other_formulas": [{"formula": "NbCo", "space_group": "Pm-3m", "share_of_atoms": 0.431, "formation_energy_eV_per_atom": -0.127, "structure_is_from": "the Materials Project"}, {"formula": "NbCo2Zn", "space_group": "Fm-3m", "share_of_atoms": 0.369, "formation_energy_eV_per_atom": -0.182, "structure_is_from": "the Materials Project"}, {"formula": "Nb6Zn7", "space_group": "R-3m", "share_of_atoms": 0.2, "formation_energy_eV_per_atom": -0.204, "structure_is_from": "the Materials Project"}], "energy_above_that_mixture_meV_per_atom": 86}, "structure": {"cell": {"a": 6.896, "c": 3.006}, "sites": [["Nb", "4g", 0.1713, 0.6713, 0], ["Co", "4h", 0.3714, 0.8714, 0.5], ["Zn", "2b", 0, 0, 0.5]], "relaxed_in": "r²SCAN", "before_relaxation": {"source": "a calculated one from the Alexandria database", "space_group": "P4/mbm", "cell": {"a": 6.909, "c": 3.045}, "sites": [["Nb", "4g", 0.1731, 0.6731, 0], ["Co", "4h", 0.3721, 0.8721, 0.5], ["Zn", "2b", 0, 0, 0.5]]}}, "run_times": {"relaxation_and_ground_state": ["The learned potential PET-OMat, first guess at the structure, which DFT may not use (10 atoms): 9 s on 4 vCPUs (AMD EPYC).", "r²SCAN single point, 10 runs (10 atoms): from 10 s (288 k-points, light settings) to 1.9 min (288 k-points, spin-polarised, light settings) on 4 vCPUs (AMD EPYC), summing to 5.4 min.", "r²SCAN single point, 4 runs (spin-polarised): from 14 s to 27 s (both of those: 20 atoms, 144 k-points, light settings) on 16 vCPUs, summing to 81 s.", "r²SCAN relaxation, 3 runs (10 atoms, spin-polarised): from 11 s (252 k-points, 6 steps) to 17 s (256 k-points, 5 steps) on 16 vCPUs (AMD EPYC), summing to 44 s.", "r²SCAN single point, 4 runs (20 atoms, 160 k-points, spin-polarised, light settings): 56 s to 1.9 min each on 16 vCPUs (AMD EPYC), summing to 6.0 min.", "r²SCAN single point with band energies (10 atoms, 600 k-points, bands at 262 k-points, spin-polarised): 24 s on 16 vCPUs (AMD EPYC).", "Together these used 2.6 vCPU-hours."]}}